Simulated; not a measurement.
{"formula": "InAlN2", "space_group": "Pmc2_1", "property": "thermal expansion", "method": {"name": "the quasi-harmonic approximation to first order (Grüneisen's relation), by finite displacements in r²SCAN", "program": "The DFT code for the forces and stresses, with our own scripts for the phonons and their sums", "known_error": "In our test of r²SCAN on 31 insulators without moments, mostly simple and all bonded in three dimensions, the mean coefficient near 300 K was typically 9% from the measured one, and nine in ten were within 20%, while the seven whose axes were compared, all uniaxial, were typically 1 × 10⁻⁶/K off along an axis and 4 at worst, which a crystal that expands more may exceed."}, "notes": ["The phonons are frozen waves at 3 special wavevectors, in supercells of up to 32 atoms, with the crystal pulled and pushed by up to 0.8%.", "The modes and the stiffness are kept as at 0 K, so above 300 K a real crystal's coefficient usually rises further than these do.", "The full quasi-harmonic approximation, which lets the crystal soften as it swells and here, as a simplification, takes each frequency as a straight line in the strain, tends to overshoot in insulators.", "The listed modes are at the volume of 0 K, and their Grüneisen parameters are for pressure from all sides. A single mode's is less sure than a group's, above all at a low frequency.", "Left out are defects, melting and other changes of phase, and any anharmonicity beyond the modes' shift with strain.", "A mean coefficient is over the directions, and at one temperature unless a range is named. The bulk moduli are Reuss's bound. Those at 0 and 300 K are the static lattice's at those temperatures' volumes, so they have only the softening that comes from swelling. The modes are grouped by frequency, and their Grüneisen parameters are weighted by heat capacity. Those, the thermal pressures and any compliances are at the volume of 0 K with zero-point motion, and the mean coefficient is the thermal pressure over three times the modulus there.", "Wavevectors q are in the reciprocal axes of the conventional cell.", "The remaining notes are on the crystal's structure and ground state.", "The gap in r²SCAN is typically 20 to 30% too narrow, by our tests."], "structure": {"cell": {"a": 3.294, "b": 5.771, "c": 5.372}, "sites": [["In", "2a", 0, 0.176, 0], ["Al", "2b", 0.5, 0.3394, 0.4984], ["N", "2a", 0, 0.1893, 0.5937], ["N", "2b", 0.5, 0.3659, 0.1484]], "relaxed_in": "r²SCAN", "starting_structure": "an ordered model of a disordered alloy, made by putting other elements into a structure from the Materials Project or the Crystallography Open Database and relaxing it with the learned potential PET-OMat"}, "values": {"mean_linear_expansion_at_300_K_1e-6_per_K": 3.7, "expansion_by_axis_at_300_K_1e-6_per_K": {"a": 4.0, "b": 4.2, "c": 2.8}, "thermal_pressure_by_axis_at_300_K_MPa_per_K": {"a": 1.9, "b": 2.0, "c": 1.7}, "compliances_at_0_K_per_TPa": {"S11": 4.23, "S22": 4.29, "S33": 3.65, "S12": -1.38, "S13": -0.75, "S23": -0.98}, "mean_linear_expansion_by_temperature_1e-6_per_K": {"100 K": 0.5, "200 K": 2.2, "300 K": 3.7, "400 K": 4.5, "500 K": 5.0, "700 K": 5.5, "1000 K": 5.8, "1300 K": 6.0}, "mean_linear_expansion_from_300_to_1000_K_1e-6_per_K": 5.3, "fully_quasi_harmonic_expansion_at_300_K_1e-6_per_K": 3.7, "mean_gruneisen_parameter_at_300_K": 0.82, "mean_frequency_by_third_of_the_modes_cm-1": {"lowest": 166, "middle": 457, "highest": 649}, "gruneisen_parameter_by_third_of_the_modes": {"lowest": 0.3, "middle": 1.1, "highest": 1.4}, "part_of_mean_expansion_by_third_of_the_modes_1e-6_per_K": {"lowest": 0.6, "middle": 1.6, "highest": 1.4}, "thermal_pressure_at_300_K_MPa_per_K": 1.9, "zero_point_swelling_percent_of_volume": 0.7, "volume_at_300_K_Å3_per_atom": 12.87, "density_at_300_K_g_per_cm3": 5.48, "static_bulk_modulus_GPa": 172, "bulk_modulus_at_0_K_GPa": 168, "bulk_modulus_at_300_K_GPa": 167, "heat_capacity_at_constant_pressure_at_300_K_J_per_K_mol_atoms": 17.5, "specific_heat_at_300_K_J_per_g_K": 0.411, "calculated_wavevectors": [{"at": "q = (0, 1/4, 1/4)", "percent_of_zone": 25.0, "modes_as_cm-1_and_gruneisen_parameter": [[73, -0.5], [85, 0.3], [104, -0.2], [116, 0.3], [144, 0.8], [153, 0.5], [213, 0.1], [222, -0.11], [264, 0.82], [316, 0.92], [384, 1.16], [404, 1.2], [523, 1.22], [531, 1.25], [536, 1.13], [541, 1.29], [585, 2.0], [592, 1.45], [592, 1.96], [616, 1.35], [652, 1.28], [687, 1.25], [729, 1.35], [776, 1.23]]}, {"at": "q = (1/4, 1/4, 1/4)", "percent_of_zone": 50.0, "modes_as_cm-1_and_gruneisen_parameter": [[99, 0.0], [105, 0.0], [130, 0.0], [145, 0.3], [155, 0.5], [168, 0.7], [275, 0.58], [301, 0.58], [325, 0.9], [348, 0.93], [389, 1.04], [409, 1.07], [509, 1.3], [527, 1.34], [556, 1.42], [563, 1.46], [591, 1.5], [602, 1.39], [608, 1.59], [623, 1.54], [646, 1.28], [677, 1.38], [718, 1.36], [741, 1.28]]}, {"at": "q = (1/2, 1/4, 1/4)", "percent_of_zone": 25.0, "modes_as_cm-1_and_gruneisen_parameter": [[106, 0.0], [126, 0.4], [151, 0.5], [159, 0.6], [167, 0.2], [174, 0.17], [293, 0.31], [313, 0.44], [400, 0.68], [412, 1.13], [425, 0.87], [436, 0.97], [495, 1.48], [522, 1.43], [562, 1.68], [576, 1.65], [584, 1.51], [604, 1.59], [622, 1.23], [624, 1.49], [645, 1.06], [648, 1.43], [704, 1.39], [707, 1.43]]}]}, "ground_state": {"method": "r²SCAN", "program": "dft", "energy_above_hull_meV_per_atom": 39, "magnetic_order": "none"}, "notes_on_the_results": {"notes": ["As a check, another set that samples the zone more coarsely (3 special wavevectors, in supercells of up to 32 atoms) gives a mean coefficient of 3.6 × 10⁻⁶/K and a mean Grüneisen parameter of 0.81. Along an axis the two sets' coefficients differ by up to 0.2 × 10⁻⁶/K. Both sets were chosen by the learned potentials PET-OMAD and PET-MAD, which give 3.3 and 3.7 × 10⁻⁶/K for the mean coefficient, on structures that the potentials relaxed and DFT didn't.", "In the coarser set of wavevectors, the Grüneisen parameters of the groups of modes differ by up to 0.04, and their mean frequencies by up to 1%.", "Modes with a negative Grüneisen parameter cancel 2% of what the rest adds to the mean coefficient. In the coarser set that share is 3%.", "In DFT the crystal has no imaginary mode at the wavevectors that were calculated for these numbers, near the volume that zero-point motion gives it. It is stable throughout the zone in the learned potentials PET-OMAD, PET-MAD and PET-OMat, on structures that the potentials relaxed and DFT didn't.", "A separate calculation of its harmonic spectrum, by frozen waves, found no imaginary mode at its own wavevectors.", "The remaining notes are on the crystal's structure and ground state.", "Another structure of this formula, one from the Materials Project in space group Pna2_1, lies 26 meV per atom below the crystal."]}, "run_times": {"this_property": ["The learned potential PET-OMAD, relaxation, and quasi-harmonic phonons in supercells (8-atom unit cell): 89 s on 4 vCPUs (Intel Xeon).", "The learned potential PET-MAD, relaxation, and quasi-harmonic phonons in supercells (8-atom unit cell): 1.7 min on 4 vCPUs (Intel Xeon).", "The learned potential PET-OMat, relaxation, and quasi-harmonic phonons in supercells (8-atom unit cell): 2.4 min on 4 vCPUs (AMD EPYC).", "r²SCAN single point, 30 runs (8 atoms, 224 k-points): 6 to 16 s each on 4 vCPUs (AMD EPYC), summing to 5.2 min.", "r²SCAN single point, 468 runs (32 atoms): from 15 s (56 k-points) to 32 s (60 k-points) on 16 vCPUs, summing to 2.8 h.", "Together these used 46 vCPU-hours."]}}